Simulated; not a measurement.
{"fragment": "COOH", "formula": "CHO2", "covered_by": "F*, 12 in the cell, or 10.7 a nm²", "face": "Mo(110)", "about": "Part of a network of reactions for the thermal atomic layer deposition of Mo on itself. The slab was cut from the crystal at rev-vdW-DF2's lattice (a = 3.149 Å), and is 6.7 Å thick, with its lowest 50% of atoms held. In rev-vdW-DF2's tests of this slab with Cl, CO and an adatom, a finer k-mesh than the energies' moved an energy of adsorption by up to 0.03 eV (1.5%), a wider cell (where the site was the same) by 0.02 eV (0.8%), and more held layers by 0.02 eV (0.9%), where the percentages are of those energies' mean size. ", "method": "Plane-wave PAW DFT in our DFT code. rev-vdW-DF2 made the structures and vibrations, from starts that learned potentials proposed, and r²SCAN+rVV10, optB88-vdW and RPBE are single points on those structures. optB88-vdW is close kin to rev-vdW-DF2, so their agreement shows little. RPBE has no dispersion, so it binds large fragments too weakly, to the slab and to each other. A star marks what is adsorbed. Energies are electronic, with no zero-point energy unless they say so. PET-MAD ran with D3 dispersion. The slab is Mo64, with its lowest 32 atoms held, in a cell of 1.12 nm² by 22.5 Å, with a dipole correction. Its k-mesh is 2×2 shifted for structures and 3×3 for energies, which are extrapolated from a Gaussian smearing of 0.2 eV. Each energy had a search for lower electronic states. rev-vdW-DF2's also tested for a magnet, and the other methods have spin only where it found one. In a bond or a structure the slab's atoms are marked (s) and the layer's (l), and z is from the slab's highest atom under the layer alone. Atoms count as bonded within 1.22 times the sum of their covalent radii plus 0.1 Å, and hollows of different stacking aren't told apart. Wavenumbers are with the slab held still, so by the reduced mass the stretch of a bond to one of its atoms is too low, by up to about half where that atom is much the lighter. The layer is held still too, so the stretch of a heavy atom's bond to one of its light atoms can be several times too low. The layer's copies are spectators, and whatever the equation names is added to them. Every structure has that same count, which stay whole on the slab but are arranged anew, and its energy is taken against the layer alone, as its own search arranged it, which needn't be the lowest way. What is added can squeeze the spectators into the rest of a small cell, which can cost more than on a wide face at this coverage. Only a metal atom that is added, bare or in a complex, may bond to spectators, and not if one of its ligands is their like. Any other bond to one counts as another species, and so as another step. Whether such a layer would form, or last at a process's temperature, isn't tested here.", "the_layer_alone_in_rev-vdW-DF2": {"copies_by_their_bonds": {"F to 3 Mo": 8, "F to 2 Mo": 4}}, "known_errors": ["Against 9 binding energies of H, O and small molecules on Ru, Rh and Ir, derived from measurements, the mean absolute error was 0.33 eV (29% of the mean size) in rev-vdW-DF2, 0.49 (43%) in r²SCAN+rVV10, 0.33 (29%) in optB88-vdW and 0.29 (25%) in RPBE. In rev-vdW-DF2, all of them were too strong. RPBE's error is mostly that of NH₃ and two alkanes, which it binds too weakly or not at all. In rev-vdW-DF2, 7 differences between them of over 0.2 eV (0.61 on average) were 25% off, and 100% had the right sign. So rev-vdW-DF2 missed our pass mark (0.2 eV and 25%, with differences under 50% off and 85% right in sign). Trends between faces are barely tested. No measured case had a halogen, a precursor or a large ligand, or was on Mo or a compound.", "That check is of clean faces. Among spectators only two values were checked, water's binding among O on Ru and CO's barrier to burning among O on Rh (with 0.44 of a layer, against the measured 0.5), and the mean absolute error was 0.18 eV (20% of the mean size) in rev-vdW-DF2, 0.33 (37%) in r²SCAN+rVV10, 0.18 (21%) in optB88-vdW and 0.27 (30%) in RPBE. These are too few for a pass.", "A lower arrangement may exist. A fragment that is no step's reactant has seldom had such a start.", "Of 161 random states and tops on covered faces, a search twice as long from another seed found one lower by over 0.1 eV for 29 (18%), by 1.12 eV at most, and only a higher one for 25. It found one for 1 of the 2 that had none.", "In 14 random cases with no spin in the narrower cells, VASP's r²SCAN+rVV10 gave the saddles' heights over their two ends within 0.008 eV of this program's on average (1.0% of their mean size), and 0.04 eV at worst."], "search": "The learned potential PET-MAD relaxed 72 starts, and then 32 changes to the lowest. Some were set aside, as it broke up (7 starts). Another learned potential relaxed the lowest again. DFT relaxed 5 of the proposed structures.", "reaction": "2 H2O(g) + CH4(g) → COOH* + 3.5 H2(g)", "its_energy_eV": {"covered": {"rev-vdW-DF2": 0.54, "r²SCAN+rVV10": 0.63, "optB88-vdW": 0.51, "RPBE": 1.51, "range": "1.00 eV, 125% of their mean size (0.12 eV without RPBE)", "signs": "agree"}, "clean": {"rev-vdW-DF2": 0.56, "r²SCAN+rVV10": 0.6, "optB88-vdW": 0.51, "RPBE": 1.54}}, "rise_from_the_clean_face_eV": {"rev-vdW-DF2": -0.02, "r²SCAN+rVV10": 0.02, "optB88-vdW": 0.0, "RPBE": -0.03, "range": "0.05 eV, of values near zero (0.04 eV without RPBE)", "signs": "too near zero to tell"}, "in_rev-vdW-DF2": {"bonded": "O to 3 Mo; C to 3 Mo", "bonded_on_the_clean_face": "O to 3 Mo; C to 3 Mo", "bonds_to_the_slab_Å": {"O1–Mo(s)": [2.15, 2.18, 2.51], "C2–Mo(s)": [2.18, 2.36, 2.38]}, "own_bonds_Å": {"O1–C2": 1.38, "C2–O3": 1.33, "O3–H4": 0.98}, "bader_charge_e": -0.84, "bader_charges_e": {"O1": -1.09, "C2": 0.69, "O3": -1.06, "H4": 0.61}, "work_function_eV": {"the_layer_alone": 5.59, "with_it": 5.77}, "wavenumbers_cm-1": "107 179 214 295 325 447 564 661 929 1213 1278 3524", "to_the_nearest_spectators_Å": ["H4–F(l) 1.99", "O1–F(l) 2.82", "O1–F(l) 2.86"], "structure_Å": "O1 0.00 0.00 1.38; C2 1.20 -0.65 1.55; O3 1.41 -0.89 2.85; H4 2.19 -1.47 2.93; Mo(s) 1.81 1.06 0.01; Mo(s) -0.19 -1.54 -0.15; Mo(s) -1.11 1.10 -0.10; Mo(s) 2.44 -1.52 -0.01; F(l) 3.20 -2.61 1.66; F(l) 1.57 2.32 1.65; F(l) -0.95 2.70 1.37"}, "run_times": ["a search for a fragment's layers with the learned potential PET-MAD (90 atoms): 5,253 s on 16 vCPUs (AMD EPYC).", "anneals by molecular dynamics, and relaxations with a learned potential, and not DFT (76 atoms): 202 s on one shared H100.", "relaxations with a learned potential, and not DFT, 2 runs (76 to 80 atoms): 2 s each on one shared H100.", "rev-vdW-DF2 relaxation of a slab in our DFT code, 10 runs (76 to 80 atoms): 44 to 236 s each on 16 vCPUs (AMD EPYC, Intel Xeon).", "rev-vdW-DF2 single point on a slab in our DFT code, with a search for lower electronic states, 3 runs (76 to 80 atoms): 23 to 467 s each on 16 vCPUs (AMD EPYC, Intel Xeon).", "a search for a fragment's poses with the learned potential PET-MAD (68 atoms): 92 s on 16 vCPUs (AMD EPYC).", "a search for a fragment's poses among spectators with the learned potential PET-MAD (80 atoms): 292 s on 16 vCPUs (AMD EPYC).", "r²SCAN+rVV10 single point on a slab in our DFT code, with a search for lower electronic states, 2 runs (76 to 80 atoms): 183 to 439 s each on 16 vCPUs (Intel Xeon).", "optB88-vdW single point on a slab in our DFT code, with a search for lower electronic states, 2 runs (76 to 80 atoms): 45 to 53 s each on 16 vCPUs (AMD EPYC).", "RPBE single point on a slab in our DFT code, with a search for lower electronic states, 2 runs (76 to 80 atoms): 31 to 55 s each on 16 vCPUs (AMD EPYC).", "rev-vdW-DF2 force constants of an adsorbate by finite differences in our DFT code (80 atoms): 490 s on 16 vCPUs (Intel Xeon)."]}